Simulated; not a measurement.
{"formula": "Mn3Pd4Pt", "space_group": "Cmmm", "property": "orbital make-up of the electronic states", "method": {"name": "r²SCAN, with Löwdin's projections of the states", "program": "our DFT code", "known_error": "In our tests on 61 crystals, our DFT code and VASP agreed within 0.05 eV on a centre and 1 point on a share nine times in ten, but another choice of orbitals often changes a share by 10 to 60% of itself, and typically moves a centre by 0.1 eV, or by 0.3 for an early metal's d and 0.7 for a metal's p."}, "notes": ["Our DFT code projects the states on free atoms' orbitals, made orthogonal by Löwdin's method, and our own script averages over energy, so counts and shares are approximate.", "A shell's centre is the mean energy of the middle 80% of its filled states, over all its element's atoms, and its marks are the means around their 10% and 90% points. Its count includes its share of the bonds, so a formally empty shell has one too.", "Energies are from the Fermi level, and states are counted down to −12 eV. A shell may have gaps between its marks, so its centre is a mean and needn't be a level. Weight in a distant band can pull a mark far out, and the centre too.", "Densities of states are of both spins, and are converged to about 5%, except beside narrow peaks and in dips. Those at the Fermi level are averaged over about 0.1 eV, so beside a steep edge they take in its tail.", "The rest of the states lies in shells that aren't named, such as most elements' outer s, or in no orbital, as between the atoms. Most metals' empty p shells aren't projected on, so their neighbours' counts and shares take in part of that weight.", "These states are calculated without spin–orbit coupling, which would split Pt 5d.", "The remaining notes are on the crystal's structure and ground state.", "r²SCAN can give a metal moments that are too large, or that the real one lacks, and can choose the wrong order.", "r²SCAN's large moments on Mn made several metals' volumes over 5% too large in our tests."], "structure": {"cell": {"a": 7.506, "b": 7.924, "c": 3.998}, "sites": [["Mn", "2a", 0, 0, 0], ["Mn", "4j", 0, 0.2684, 0.5], ["Pd", "4e", 0.25, 0.25, 0], ["Pd", "4h", 0.2308, 0, 0.5], ["Pt", "2b", 0.5, 0, 0]], "relaxed_in": "r²SCAN", "starting_structure": "a calculated one from the Open Quantum Materials Database"}, "values": {"filled_shells": {"Mn 3d": {"electrons_per_atom": 5.4, "centre_eV": -3.1, "lower_mark_eV": -4.8, "upper_mark_eV": -1.2}, "Pd 4d": {"electrons_per_atom": 9.4, "centre_eV": -2.89, "lower_mark_eV": -4.8, "upper_mark_eV": -1.0}, "Pt 5d": {"electrons_per_atom": 9.2, "centre_eV": -2.87, "lower_mark_eV": -5.0, "upper_mark_eV": -0.7}}, "states_at_the_fermi_level_per_eV_per_atom": 0.39, "mean_states_per_eV_per_atom_in_ranges_from_the_fermi_level": {"−1.5 to 0 eV": 1.07, "−0.3 to 0 eV": 0.61, "0 to 0.3 eV": 0.26, "0 to 1.5 eV": 0.24}, "shares_at_the_fermi_level_percent": {"Pd 4d": 29, "Mn 3d": 19, "Pt 5d": 17, "the rest": 35}, "states_at_the_fermi_level_per_eV_per_atom_of_its_element": {"Mn 3d": 0.19, "Pd 4d": 0.23, "Pt 5d": 0.52}}, "ground_state": {"method": "r²SCAN", "program": "our DFT code", "energy_above_hull_meV_per_atom": 27, "magnetic_order": "ferrimagnetic"}, "notes_on_the_results": {"notes": ["Within 1.5 eV of the Fermi level the density of states, per eV and atom and averaged over about 0.1 eV, is highest (1.41) at −0.80 eV. Within 1.5 eV of the Fermi level it is lowest (0.17) at +1.00 eV."]}, "run_times": {"this_property": ["Our DFT code, r²SCAN single point with density of states (8 atoms, 441 k-points, 2,448-point k-mesh for the density of states, spin-polarised): 42 s on 16 vCPUs (AMD EPYC)."]}}